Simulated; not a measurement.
{"formula": "BaSrH2Se", "space_group": "Cmcm", "property": "effective masses", "method": {"name": "r²SCAN without spin–orbit coupling or phonons, as the bare bands' conductivity masses, averaged over each edge's carriers at 300 K", "program": "The DFT code and BoltzTraP2 26.3.1", "known_error": "In our tests against HSE06 with spin–orbit coupling, r²SCAN's mean masses were 8% off for the electrons of 12 semiconductors and 13% off for the holes of nine, which were mostly too light."}, "notes": ["A carrier's mass is the harmonic mean over directions.", "The distance to the next band is the least at one k-point, among the states within 0.1 eV of the edge.", "Coordinates of k are in the reciprocal axes of the conventional cell.", "The remaining notes are on the crystal's structure and ground state.", "The gap in r²SCAN is typically 20 to 30% too narrow, by our tests."], "values": {"electron_mass_mₑ": 0.47, "electron_masses_by_direction_mₑ": {"along a": 0.34, "along c": 0.44, "along b": 0.9}, "electron_density_of_states_mass_mₑ": 0.53, "effective_density_of_conduction_states_at_300_K_per_cm3": 9.8e+18, "conduction_bottom_at": "zone-boundary point k = (0, 1, 0)", "distance_to_the_next_conduction_band_eV": 0.63, "hole_mass_mₑ": 0.73, "hole_masses_by_direction_mₑ": {"along c": 0.34, "along a": 0.92, "along b": 13}, "hole_density_of_states_mass_mₑ": 1.4, "effective_density_of_valence_states_at_300_K_per_cm3": 4e+19, "valence_top_at": "zone-boundary point k = (0, 1, 0)", "distance_to_the_next_valence_band_eV": 0.31}, "structure": {"cell": {"a": 4.3, "b": 13.315, "c": 8.32}, "sites": [["Ba", "4c", 0, 0.2621, 0.25], ["Sr", "4a", 0, 0, 0], ["H", "8f", 0, 0.1784, 0.5668], ["Se", "4c", 0, 0.5512, 0.25]], "relaxed_in": "r²SCAN", "starting_structure": "a calculated one from the Alexandria database"}, "ground_state": {"method": "r²SCAN", "program": "dft", "energy_above_hull_meV_per_atom": 39, "magnetic_order": "none"}, "run_times": {"this_property": ["r²SCAN single point with band energies, 2 runs (10 atoms, 48 k-points): 9 s (bands at 56 k-points) and 18 s (bands at 41 k-points) on 4 vCPUs (Intel Xeon).", "r²SCAN single point with band energies, 4 runs (10 atoms, 48 k-points): from 9 s to 13 s (both of those: bands at 320 k-points) on 16 vCPUs (Intel Xeon), summing to 46 s.", "BoltzTraP2, band interpolation and Boltzmann transport (10 atoms, 4 bands, 524 irreducible k-points): 22 s on 4 vCPUs (AMD EPYC).", "Together these used 16 vCPU-minutes."]}}